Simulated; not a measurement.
{"formula": "Ni(NO3)2", "space_group": "Pmn2_1", "property": "band gap", "method": {"name": "HSE06, without phonons or spin–orbit coupling", "program": "dft", "known_error": "In our tests on 44 magnetic insulators of 3d metals, HSE06 missed the measured gap, mostly an edge of absorption, by 0.7 eV on average, and was usually too wide."}, "notes": ["Whether the gap is direct is judged in the zone of the magnetic cell, which is twice as large as the crystal's primitive cell and folds its bands.", "The nitrate ion also absorbs light near 4.1 eV, by an excitation within the ion, which a band gap leaves out (in water at 303 nm: Holliman et al., 2017, Sci. Rep. 7, 11105).", "Excitations within a partly filled d shell can absorb light far below this gap.", "The remaining notes are on the crystal's structure and ground state.", "r²SCAN+U can choose the wrong magnetic order, or give one to a crystal that really has none."], "caution": "The crystal's structure or ground state is in some doubt; see the notes after the results.", "values": {"band_gap_eV": 4.63, "gap_type": "indirect", "least_direct_gap_eV": 4.71, "sizes_of_the_largest_moments_within_atomic_spheres_μB": {"Ni": 1.71}}, "structure": {"cell": {"a": 11.505, "b": 4.616, "c": 8.733}, "sites": [["Ni", "4b", 0.2491, 0.2506, 0], ["N", "2a", 0, 0.2454, 0.0266], ["N", "2a", 0, 0.7136, 0.4758], ["N", "4b", 0.2165, 0.7253, 0.8206], ["O", "2a", 0, 0.095, 0.9122], ["O", "2a", 0, 0.5576, 0.5882], ["O", "4b", 0.0931, 0.3307, 0.0907], ["O", "4b", 0.0928, 0.8003, 0.412], ["O", "4b", 0.2093, 0.9004, 0.7132], ["O", "4b", 0.2121, 0.4587, 0.7967], ["O", "4b", 0.229, 0.8129, 0.9562]], "relaxed_in": "r²SCAN+U (U = 2.4 eV on Ni)", "starting_structure": "a calculated one from the Open Quantum Materials Database"}, "ground_state": {"method": "r²SCAN+U", "program": "dft", "energy_above_hull_meV_per_atom": 26, "band_gap_eV": 3.23, "magnetic_order": "antiferromagnetic"}, "notes_on_the_results": {"notes": ["The remaining notes are on the crystal's structure and ground state.", "The crystal's relaxation moved far from the starting structure.", "The crystal lies 26 meV per atom above another structure of this formula, one from the Materials Project in space group Pa-3."]}, "run_times": {"this_property": ["HSE06 single point with band energies (72 atoms, 4 k-points, bands at 6 k-points, spin-polarised): 3.4 min on 32 vCPUs (Intel Xeon)."]}}